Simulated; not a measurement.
{"formula": "V2Rh3Pt4", "space_group": "C2/m", "property": "plasma frequency and Fermi velocity", "method": {"name": "r²SCAN", "program": "The DFT code and BoltzTraP2 26.3.1", "known_error": "In our tests on 28 metals, its plasma frequencies missed the measured ones by 13% in the median and were mostly too high, most of all in the magnets Fe and FeSn, at 1.7 and 2.6 times the measured."}, "notes": ["BoltzTraP2 interpolated the bands from 9419 irreducible k-points. The sums over the Fermi surface are at 300 K, without spin–orbit coupling. The plasma frequency is Drude's, unscreened. All electrons are taken to have one mean free path λ, which isn't calculated. Correlations that make electrons heavier are left out.", "These are the figures of the magnetic order that is given, and can change much with that order."], "caution": "The crystal's structure or ground state is in some doubt; see the notes after the results.", "structure": {"cell": {"a": 8.647, "b": 3.846, "c": 8.137, "beta": 109.01}, "sites": [["V", "4i", 0.3304, 0, 0.7704], ["Rh", "2a", 0, 0, 0], ["Rh", "4i", 0.3288, 0, 0.4487], ["Pt", "4i", 0.0019, 0, 0.6711], ["Pt", "4i", 0.3319, 0, 0.1081]], "relaxed_in": "r²SCAN", "starting_structure": "a calculated one from the Alexandria database"}, "values": {"plasma_frequency_eV": 3.24, "rms_fermi_velocity_1e5_m_per_s": 2.53, "resistivity_times_mean_free_path_1e-16_ohm_m2": 13.4, "lowest_plasma_frequency_eV": 3.01, "highest_plasma_frequency_eV": 3.47, "resistivity_times_mean_free_path_along_best_axis_1e-16_ohm_m2": 12.1, "resistivity_times_mean_free_path_along_worst_axis_1e-16_ohm_m2": 15.7, "spin_polarisation_of_current_percent": 18}, "ground_state": {"method": "r²SCAN", "program": "dft", "energy_above_hull_meV_per_atom": 40, "magnetic_order": "ferromagnetic", "kind_of_order_is_decided_in_this_method": false}, "notes_on_the_results": {"notes": ["The plasma frequency is 3.47 eV at 4° from a, 3.21 along b and 3.01 at 4° from the normal to the ab plane, with a root mean square of 3.24.", "The resistivity times λ is 12.1 × 10⁻¹⁶ Ω m² at 7° from a, 12.8 along b and 15.7 at 7° from the normal to the ab plane, with a harmonic mean of 13.4.", "The mean plasma frequency is 2.48 eV for the majority spin and 2.08 eV for the minority spin, which add in squares. In these sums the two spins have 0.47 and 0.42 states per eV and atom, with root-mean-square velocities of 2.67 and 2.37 × 10⁵ m/s. With one relaxation time, the current's spin polarisation is 18%, in favour of the majority spin.", "The remaining notes are on the crystal's structure and ground state.", "The magnetic order is undecided, since the lowest states are too close to rank with confidence. DFT often gives a metal weak moments that the real one lacks, so this one's may not be real."]}, "run_times": {"this_property": ["r²SCAN single point with band energies, 33 runs (9 atoms, 720 k-points, spin-polarised): from 25 s (bands at 554 k-points) to 61 s (bands at 320 k-points) on 16 vCPUs (AMD EPYC), summing to 23 min.", "BoltzTraP2, band interpolation and Boltzmann transport, 3 runs (9 atoms, 19 bands): from 5 s (164 irreducible k-points) to 16 s (1,214 irreducible k-points) on 4 vCPUs (AMD EPYC), summing to 30 s.", "BoltzTraP2, band interpolation and Boltzmann transport, 2 runs (9 atoms, 19 bands): 31 s (3,494 irreducible k-points) and 4.4 min (9,419 irreducible k-points) on 32 vCPUs (AMD EPYC).", "Together these used 8.7 vCPU-hours."]}}